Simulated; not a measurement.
{"step": "TiI2* → TiI* + I*", "face": "TiSi(210)", "about": "Part of a network of reactions for the thermal atomic layer deposition of TiSi on itself. The slab was cut from the crystal at rev-vdW-DF2's lattice (a = 6.520, b = 3.632, c = 4.994 Å), and is 8.2 Å thick, with its lowest 56% of atoms held and Si outermost. In rev-vdW-DF2 it had the lowest surface energy of 38 endings of 9 low-index faces that aren't polar, each in its smallest cell, at chemical potentials midway between those of the film's equilibria with its two neighbouring solids. In rev-vdW-DF2's tests of this slab with Cl, CO and an adatom, a finer k-mesh than the energies' moved an energy of adsorption by up to 0.005 eV (0.3%), a wider cell (where the site was the same) by 0.006 eV (0.4%), and more held layers by 0.03 eV (1.6%), where the percentages are of those energies' mean size.", "method": "Plane-wave PAW DFT in our DFT code. rev-vdW-DF2 made the structures and vibrations, from starts that learned potentials proposed, and r²SCAN+rVV10, optB88-vdW and RPBE are single points on those structures. optB88-vdW is close kin to rev-vdW-DF2, so their agreement shows little, and RPBE has no dispersion, so it binds large fragments too weakly. A star marks what is adsorbed. Each fragment is alone in its cell on a clean face, where a film that grows is crowded and rough. Energies are electronic, with no zero-point energy unless they say so. The slab is Ti32Si32, with its lowest 36 atoms held, in a cell of 0.97 nm² by 25 Å, with a dipole correction. Its k-mesh is 2×2 shifted for structures and 3×3 shifted for energies, which are extrapolated from a Gaussian smearing of 0.2 eV. Each energy had a search for lower electronic states. rev-vdW-DF2's also tested for a magnet, and the other methods have spin only where it found one. Wavenumbers are with the slab held still, so by the reduced mass the stretch of a bond to one of its atoms is too low, by up to about half where that atom is much the lighter. Reactants and products are each at their lowest found, and apart, from runs that aren't among those timed here. Atoms count as bonded within 1.22 times the sum of their covalent radii plus 0.1 Å, and hollows of different stacking aren't told apart.", "search": "The learned potential PET-MAD began 18 scans and 40 guesses with the bonds half made, and refined the lowest, which it also tried at 24 other places. Another learned potential climbed from 32 copies of the lowest tops. DFT tried 2 of the lowest paths, and a lower one may exist. Moves between sites and conformers are taken to be faster than the step. One calculator jumped between all these structures, which is the likely cause of any warning on its trajectory's energy.", "known_errors": ["Against 15 barriers of small molecules on Ru, Rh, Ir and NiAl, derived from measurements (three are those of functionals that match molecular beams, one of them RPBE), the mean absolute error was 0.41 eV (46% of the mean size) in rev-vdW-DF2, 0.50 (55%) in r²SCAN+rVV10, 0.35 (39%) in optB88-vdW and 0.16 (18%) in RPBE. On average rev-vdW-DF2 put the 7 from the gas 0.56 eV (77%) too low, the 5 splittings on the surface 0.29 eV (31%) too low and the 3 recombinations 0.28 eV (22%) too high. In rev-vdW-DF2, 29 differences between them of over 0.2 eV (0.87 on average) were 58% off, and 86% had the right sign. So rev-vdW-DF2 missed our pass mark (0.2 eV and 25%, with differences under 50% off and 85% right in sign). RPBE met it. Trends between faces are barely tested. No measured case had a halogen, a precursor or a large ligand, or was on Mo or a silicide.", "In all 26 whole reactions that were checked against tabulated enthalpies (of metal halides, carbonyls and RuO₄), all four methods put the way from the gaseous precursor to the film too far uphill, by a mean 1.6 to 1.9 eV a molecule (47% to 57% of the mean size). Their spread doesn't show this error, and how it's shared among the steps is unknown.", "A random 162 steps were searched again on PET-MAD alone, about three times as hard and from another seed. In rev-vdW-DF2 its top was over 0.1 eV lower (about 14% of a typical barrier) in 24, and that much higher in 11. Only 10 of the lower ones were converged saddles that lead to the products, and those were at most 0.5 eV lower.", "As a test of the program alone, VASP made r²SCAN+rVV10 single points on the same structures for 1099 steps of smaller fragments without spin. Its barriers differed from our DFT code's by a mean 0.004 eV (0.6% of their mean size), and by at most 0.03."], "outcome": "The top is a saddle that was converged on DFT's forces, with a negative curvature along its mode. DFT relaxations from its two sides gave the structures before and after it. Those could stop at 0.05 eV/Å, so either may be a shelf and no true minimum.", "top_above_the_reactants_eV": {"r²SCAN+rVV10": 1.14, "optB88-vdW": 1.18, "RPBE": 1.25}, "reaction_energy_eV": {"rev-vdW-DF2": 0.98, "r²SCAN+rVV10": 0.88, "optB88-vdW": 0.98, "RPBE": 0.99, "range": "0.11 eV, 11% of their mean size (0.10 eV without RPBE)", "signs": "agree"}, "rates": {"about": "By transition-state theory, at kT/h over the highest in free energy of the top and the two sides, with no tunnelling, diffusion or count of equivalent paths. Where two fragments meet, a constant is per site, and is to be multiplied by both coverages. The adsorbate's atoms vibrate harmonically on a rigid slab, with imaginary modes and those under 50 cm⁻¹ raised to that, which understates the entropy of what is loosely bound.", "°C": [200, 300, 400], "forward": {"rev-vdW-DF2_zero_point_change_to_the_top_eV": -0.02, "rev-vdW-DF2_prefactor_over_the_top_at_300_°C_per_s": "6.1e+12", "log10_rate_constant_per_s": {"rev-vdW-DF2": [0.2, 2.4, 4.0], "r²SCAN+rVV10": [0.8, 2.9, 4.4], "optB88-vdW": [0.4, 2.6, 4.1], "RPBE": [-0.4, 1.9, 3.6], "range": [1.2, 1.0, 0.8], "range_without_RPBE": [0.6, 0.5, 0.4]}}, "backward": {"rev-vdW-DF2_zero_point_change_to_the_top_eV": -0.01, "rev-vdW-DF2_prefactor_over_the_top_at_300_°C_per_s": "2.5e+12", "log10_rate_constant_per_s": {"rev-vdW-DF2": [10.2, 10.6, 10.8], "r²SCAN+rVV10": [9.7, 10.2, 10.5], "optB88-vdW": [10.4, 10.7, 11.0], "RPBE": [9.7, 10.2, 10.5], "range": [0.7, 0.5, 0.5], "range_without_RPBE": [0.7, 0.5, 0.5]}}}, "in_rev-vdW-DF2": {"apart": {"TiI2*": "Ti to 2 Si and 3 Ti; I to 1 Ti (×2)", "TiI*": "Ti to 3 Si and 3 Ti; I to 1 Ti", "I*": "I to 2 Ti"}, "along_the_path": {"before": {"eV_against_the_top_on_the_structures_mesh": -0.97, "parting_Ti1–I2_Å": 2.69, "bonded": "Ti to 1 Si and 2 Ti; I to 1 Ti (×2)"}, "top": {"eV_against_the_top_on_the_structures_mesh": 0.0, "parting_Ti1–I2_Å": 4.5, "bonded": "Ti to 2 Si and 2 Ti; I to 2 Ti; I to 1 Ti"}, "after": {"eV_against_the_top_on_the_structures_mesh": 0.0, "parting_Ti1–I2_Å": 4.82, "bonded": "Ti to 2 Si and 2 Ti; I to 2 Ti; I to 1 Ti"}}, "at_the_top": {"bonds_to_the_slab_Å": {"Ti1–Ti(s)": [2.4, 3.04], "Ti1–Si(s)": [2.72, 2.78], "I2–Ti(s)": [2.84, 3.1], "I3–Ti(s)": [2.93]}, "own_bonds_Å": {"Ti1–I3": 2.73}, "bader_charge_e": -0.1, "bader_charges_e": {"Ti1": 0.97, "I2": -0.51, "I3": -0.55}, "work_function_eV": {"clean": 4.59, "with_it": 4.52}, "d_band_centre_of_the_bonded_atoms_when_clean_eV": 1.05, "moment_of_the_cell_μB": 1.27, "largest_move_of_a_slab_atom_Å": 0.18, "wavenumbers_cm-1": "8i 33 37 45 63 70 102 160 235"}}, "run_times": ["a search for a fragment's poses with the learned potential PET-MAD (67 atoms): 295 s on 16 vCPUs (Intel Xeon).", "a search for a step's saddles with the learned potential PET-MAD (67 atoms): 236 s on 16 vCPUs (AMD EPYC).", "rev-vdW-DF2 search for a saddle and its ends in our DFT code, with the learned potential PET-MAD choosing the steps, 2 runs (67 atoms): 221 to 4,373 s each on 16 vCPUs (AMD EPYC, Intel Xeon).", "rev-vdW-DF2 relaxation of a slab in our DFT code (64 atoms): 52 s on 16 vCPUs (Intel Xeon).", "rev-vdW-DF2 single point on a slab in our DFT code, with a search for lower electronic states, 3 runs (64 to 67 atoms): 60 to 366 s each on 16 vCPUs (AMD EPYC, Intel Xeon).", "r²SCAN+rVV10 single point on a slab in our DFT code, with a search for lower electronic states, 2 runs (64 to 67 atoms): 346 to 586 s each on 16 vCPUs (Intel Xeon).", "optB88-vdW single point on a slab in our DFT code, with a search for lower electronic states, 2 runs (64 to 67 atoms): 72 to 249 s each on 16 vCPUs (Intel Xeon).", "RPBE single point on a slab in our DFT code, with a search for lower electronic states, 2 runs (64 to 67 atoms): 32 to 133 s each on 16 vCPUs (AMD EPYC, Intel Xeon).", "searches for saddles and their ends with a learned potential, and not DFT (67 atoms): 40 s on one shared H100.", "rev-vdW-DF2 force constants of an adsorbate by finite differences in our DFT code (67 atoms): 299 s on 16 vCPUs (AMD EPYC)."]}